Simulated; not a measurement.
{"material": "amorphous Be₀.₈Ti₀.₂O₁.₂ on 4H-SiC", "family": "amorphous insulators on GaN and silicon carbide", "design": {"channel": "4H-SiC", "host": "Be", "guest": "Ti", "share": 0.2, "nitrogen": 0}, "what": "one periodic stack of amorphous Be₀.₈Ti₀.₂O₁.₂ and 4H-SiC(0001), with two interfaces", "formula": "Be44Ti11C120H24O78Si120", "method": "Quenched from the melt with the learned potential PET-MAD, and partly relaxed in r²SCAN with the channel's inner planes held. The barriers use this stack's line-up, HSE06 edges for the channel, and dielectric-dependent PBE0 edges for the vibrating glass. The channel is two mirrored halves, whose backs are capped with hydrogen and face each other across a gap.", "check_against_measurements": {"summary": "Barriers for holes were compared with 18 photoemission values from three groups, mostly of simple oxides on GaN. A change of insulator within one group's values was 0.63 eV off, against 1.03 eV for predicting no change, but among the metal oxides alone it was hardly better than predicting no change. Barriers for electrons failed the same check (1.6 eV off, no better than no change), and oxynitrides, the interface's own dipole and the other properties are unchecked.", "properties": {"barrier for holes": {"bar": "missed, with an error in a change of 0.63 eV, where 0.5 was allowed and predicting no change gives 1.03", "least_change_taken_as_resolved": "0.65 eV"}}, "failed": {"barrier for electrons": "an error in a change of 1.63 eV, against a bar of 0.50 and 1.60 for predicting no change"}}, "known_limit": "Against 12 measured cases on GaN and SiC, ten of this method's conduction edges were within about 0.8 eV, as often high as low. MgO's was about 3 eV too low, and that of an oxide of Al and Ti 1.5 eV too high. So a change in the barrier for electrons between insulators was no better than predicting none.", "caveats": ["By our own rule, a cell is partly crystallised if its cations' strongest Bragg peak is over half a perfect crystal's. Glassy ones have 0.15 to 0.4 of it, and some lie between.", "The hybrid's gaps of these glasses can miss those of real films by about 2 eV either way. Silica's is 9.9 eV against a measured 8.9 (Afanas'ev and Stesmans, 2000), and MgO's barriers on GaN are 2.3 eV for holes and 0.1 for electrons, against a measured 1.2 and 2.8 (Supardan and colleagues, 2019)."], "quench_ps": 14.7, "partly_crystallised": false, "strongest_bragg_peak_of_the_cations": 0.196, "barriers_ev": {"electrons": 0.671, "holes": 2.317}, "r2scan_gap_at_one_k_point_ev": 1.636, "largest_force_left_ev_angstrom": 0.119, "structure_from_learned_potential": {"lattice_angstrom": [[9.228, 5.328, 0.0], [-9.228, 5.328, 0.0], [0.0, 0.0, 43.74]], "sites_fractional": [["Si", 0.0019, 0.505, 0.6249], ["Si", 0.1646, 0.8414, 0.6277], ["Si", 0.9994, 0.0037, 0.6256], ["Si", 0.1623, 0.3339, 0.6257], ["Si", 0.3305, 0.6662, 0.6262], ["Si", 0.3339, 0.1709, 0.6279], ["Si", 0.4967, 0.4998, 0.6254], ["Si", 0.6647, 0.8312, 0.6274], ["Si", 0.5045, 0.0075, 0.6294], ["Si", 0.6739, 0.3378, 0.626], ["Si", 0.8341, 0.6667, 0.625], ["Si", 0.8358, 0.1701, 0.6245], ["C", 0.1685, 0.6737, 0.6126], ["C", 0.3366, 0.0049, 0.614], ["C", 0.1678, 0.1691, 0.6119], ["C", 0.3307, 0.5002, 0.6113], ["C", 0.4994, 0.8363, 0.614], ["C", 0.5029, 0.3353, 0.6132], ["C", 0.6653, 0.6663, 0.6122], ["C", 0.8308, 0.9993, 0.6123], ["C", 0.6678, 0.1691, 0.612], ["C", 0.835, 0.5023, 0.6107], ["C", 0.9978, 0.8362, 0.6116], ["C", 0.9999, 0.3371, 0.6106], ["Si", 0.1673, 0.6684, 0.5691], ["Si", 0.3343, 0.001, 0.5699], ["Si", 0.1672, 0.167, 0.569], ["Si", 0.3326, 0.4998, 0.5686], ["Si", 0.4998, 0.8343, 0.5698], ["Si", 0.5004, 0.3333, 0.5693], ["Si", 0.6664, 0.6667, 0.5689], ["Si", 0.8325, 0.9992, 0.5689], ["Si", 0.6663, 0.1668, 0.5689], ["Si", 0.8334, 0.4999, 0.5682], ["Si", 0.9997, 0.8339, 0.5688], ["Si", 1.0, 0.334, 0.5683], ["C", 0.1667, 0.5, 0.5547], ["C", 0.3333, 0.8333, 0.5547], ["C", 0.1667, 1.0, 0.5547], ["C", 0.3333, 0.3333, 0.5547], ["C", 0.5, 0.6667, 0.5547], ["C", 0.5, 0.1667, 0.5547], ["C", 0.6667, 0.5, 0.5547], ["C", 0.8333, 0.8333, 0.5547], ["C", 0.6667, 1.0, 0.5547], ["C", 0.8333, 0.3333, 0.5547], ["C", 0.0, 0.6667, 0.5547], ["C", 0.0, 0.1667, 0.5547], ["Si", 0.1667, 0.5, 0.5114], ["Si", 0.3333, 0.8333, 0.5114], ["Si", 0.1667, 1.0, 0.5114], ["Si", 0.3333, 0.3333, 0.5114], ["Si", 0.5, 0.6667, 0.5114], ["Si", 0.5, 0.1667, 0.5114], ["Si", 0.6667, 0.5, 0.5114], ["Si", 0.8333, 0.8333, 0.5114], ["Si", 0.6667, 1.0, 0.5114], ["Si", 0.8333, 0.3333, 0.5114], ["Si", 0.0, 0.6667, 0.5114], ["Si", 0.0, 0.1667, 0.5114], ["C", 0.1667, 0.6667, 0.497], ["C", 0.3333, 0.0, 0.497], ["C", 0.1667, 0.1667, 0.497], ["C", 0.3333, 0.5, 0.497], ["C", 0.5, 0.8333, 0.497], ["C", 0.5, 0.3333, 0.497], ["C", 0.6667, 0.6667, 0.497], ["C", 0.8333, 0.0, 0.497], ["C", 0.6667, 0.1667, 0.497], ["C", 0.8333, 0.5, 0.497], ["C", 0.0, 0.8333, 0.497], ["C", 0.0, 0.3333, 0.497], ["Si", 0.1667, 0.6667, 0.4538], ["Si", 0.3333, 0.0, 0.4538], ["Si", 0.1667, 0.1667, 0.4538], ["Si", 0.3333, 0.5, 0.4538], ["Si", 0.5, 0.8333, 0.4538], ["Si", 0.5, 0.3333, 0.4538], ["Si", 0.6667, 0.6667, 0.4538], ["Si", 0.8333, 0.0, 0.4538], ["Si", 0.6667, 0.1667, 0.4538], ["Si", 0.8333, 0.5, 0.4538], ["Si", 0.0, 0.8333, 0.4538], ["Si", 0.0, 0.3333, 0.4538], ["C", 1.0, 0.5, 0.4396], ["C", 0.1667, 0.8333, 0.4396], ["C", 0.0, 0.0, 0.4396], ["C", 0.1667, 0.3333, 0.4396], ["C", 0.3333, 0.6667, 0.4396], ["C", 0.3333, 0.1667, 0.4396], ["C", 0.5, 0.5, 0.4396], ["C", 0.6667, 0.8333, 0.4396], ["C", 0.5, 1.0, 0.4396], ["C", 0.6667, 0.3333, 0.4396], ["C", 0.8333, 0.6667, 0.4396], ["C", 0.8333, 0.1667, 0.4396], ["Si", 1.0, 0.5, 0.3963], ["Si", 0.1667, 0.8333, 0.3963], ["Si", 0.0, 0.0, 0.3963], ["Si", 0.1667, 0.3333, 0.3963], ["Si", 0.3333, 0.6667, 0.3963], ["Si", 0.3333, 0.1667, 0.3963], ["Si", 0.5, 0.5, 0.3963], ["Si", 0.6667, 0.8333, 0.3963], ["Si", 0.5, 1.0, 0.3963], ["Si", 0.6667, 0.3333, 0.3963], ["Si", 0.8333, 0.6667, 0.3963], ["Si", 0.8333, 0.1667, 0.3963], ["C", 0.1667, 0.6667, 0.3819], ["C", 0.3333, 0.0, 0.3819], ["C", 0.1667, 0.1667, 0.3819], ["C", 0.3333, 0.5, 0.3819], ["C", 0.5, 0.8333, 0.3819], ["C", 0.5, 0.3333, 0.3819], ["C", 0.6667, 0.6667, 0.3819], ["C", 0.8333, 0.0, 0.3819], ["C", 0.6667, 0.1667, 0.3819], ["C", 0.8333, 0.5, 0.3819], ["C", 0.0, 0.8333, 0.3819], ["C", 0.0, 0.3333, 0.3819], ["H", 0.1667, 0.6667, 0.3574], ["H", 0.3333, 0.0, 0.3574], ["H", 0.1667, 0.1667, 0.3574], ["H", 0.3333, 0.5, 0.3574], ["H", 0.5, 0.8333, 0.3574], ["H", 0.5, 0.3333, 0.3574], ["H", 0.6667, 0.6667, 0.3574], ["H", 0.8333, 0.0, 0.3574], ["H", 0.6667, 0.1667, 0.3574], ["H", 0.8333, 0.5, 0.3574], ["H", 0.0, 0.8333, 0.3574], ["H", 0.0, 0.3333, 0.3574], ["Si", 0.0064, 0.5043, 0.9998], ["Si", 0.1673, 0.8323, 0.001], ["Si", 0.9959, 0.9994, 0.999], ["Si", 0.1644, 0.3358, 0.9995], ["Si", 0.3349, 0.6699, 0.0009], ["Si", 0.3321, 0.1611, 0.9996], ["Si", 0.4937, 0.4975, 0.998], ["Si", 0.6654, 0.8364, 0.0002], ["Si", 0.4956, 0.9963, 0.0008], ["Si", 0.6674, 0.3366, 0.9981], ["Si", 0.8295, 0.667, 0.9986], ["Si", 0.8345, 0.1741, 0.0002], ["C", 0.1678, 0.6678, 0.0155], ["C", 0.3321, 0.9987, 0.0156], ["C", 0.1661, 0.1675, 0.0127], ["C", 0.3313, 0.5004, 0.014], ["C", 0.5001, 0.8342, 0.0156], ["C", 0.4992, 0.3331, 0.0128], ["C", 0.6624, 0.6658, 0.0134], ["C", 0.8327, 0.004, 0.014], ["C", 0.6637, 0.1674, 0.0134], ["C", 0.835, 0.5015, 0.0128], ["C", 0.9985, 0.8334, 0.0134], ["C", 0.001, 0.3359, 0.015], ["Si", 0.1667, 0.6667, 0.058], ["Si", 0.3332, 0.9998, 0.0581], ["Si", 0.1665, 0.1668, 0.0569], ["Si", 0.3332, 0.5001, 0.0573], ["Si", 0.5001, 0.8334, 0.0581], ["Si", 0.5002, 0.3334, 0.0568], ["Si", 0.6655, 0.6661, 0.0569], ["Si", 0.8333, 0.0008, 0.0573], ["Si", 0.666, 0.1669, 0.0572], ["Si", 0.8336, 0.5003, 0.0568], ["Si", 0.9995, 0.8332, 0.0571], ["Si", 0.0004, 0.3339, 0.0578], ["C", 0.1667, 0.5, 0.0718], ["C", 0.3333, 0.8333, 0.0718], ["C", 0.1667, 1.0, 0.0718], ["C", 0.3333, 0.3333, 0.0718], ["C", 0.5, 0.6667, 0.0718], ["C", 0.5, 0.1667, 0.0718], ["C", 0.6667, 0.5, 0.0718], ["C", 0.8333, 0.8333, 0.0718], ["C", 0.6667, 1.0, 0.0718], ["C", 0.8333, 0.3333, 0.0718], ["C", 0.0, 0.6667, 0.0718], ["C", 0.0, 0.1667, 0.0718], ["Si", 0.1667, 0.5, 0.1151], ["Si", 0.3333, 0.8333, 0.1151], ["Si", 0.1667, 1.0, 0.1151], ["Si", 0.3333, 0.3333, 0.1151], ["Si", 0.5, 0.6667, 0.1151], ["Si", 0.5, 0.1667, 0.1151], ["Si", 0.6667, 0.5, 0.1151], ["Si", 0.8333, 0.8333, 0.1151], ["Si", 0.6667, 1.0, 0.1151], ["Si", 0.8333, 0.3333, 0.1151], ["Si", 0.0, 0.6667, 0.1151], ["Si", 0.0, 0.1667, 0.1151], ["C", 0.1667, 0.6667, 0.1295], ["C", 0.3333, 0.0, 0.1295], ["C", 0.1667, 0.1667, 0.1295], ["C", 0.3333, 0.5, 0.1295], ["C", 0.5, 0.8333, 0.1295], ["C", 0.5, 0.3333, 0.1295], ["C", 0.6667, 0.6667, 0.1295], ["C", 0.8333, 0.0, 0.1295], ["C", 0.6667, 0.1667, 0.1295], ["C", 0.8333, 0.5, 0.1295], ["C", 0.0, 0.8333, 0.1295], ["C", 0.0, 0.3333, 0.1295], ["Si", 0.1667, 0.6667, 0.1727], ["Si", 0.3333, 0.0, 0.1727], ["Si", 0.1667, 0.1667, 0.1727], ["Si", 0.3333, 0.5, 0.1727], ["Si", 0.5, 0.8333, 0.1727], ["Si", 0.5, 0.3333, 0.1727], ["Si", 0.6667, 0.6667, 0.1727], ["Si", 0.8333, 0.0, 0.1727], ["Si", 0.6667, 0.1667, 0.1727], ["Si", 0.8333, 0.5, 0.1727], ["Si", 0.0, 0.8333, 0.1727], ["Si", 0.0, 0.3333, 0.1727], ["C", 1.0, 0.5, 0.187], ["C", 0.1667, 0.8333, 0.187], ["C", 0.0, 0.0, 0.187], ["C", 0.1667, 0.3333, 0.187], ["C", 0.3333, 0.6667, 0.187], ["C", 0.3333, 0.1667, 0.187], ["C", 0.5, 0.5, 0.187], ["C", 0.6667, 0.8333, 0.187], ["C", 0.5, 1.0, 0.187], ["C", 0.6667, 0.3333, 0.187], ["C", 0.8333, 0.6667, 0.187], ["C", 0.8333, 0.1667, 0.187], ["Si", 1.0, 0.5, 0.2303], ["Si", 0.1667, 0.8333, 0.2303], ["Si", 0.0, 0.0, 0.2303], ["Si", 0.1667, 0.3333, 0.2303], ["Si", 0.3333, 0.6667, 0.2303], ["Si", 0.3333, 0.1667, 0.2303], ["Si", 0.5, 0.5, 0.2303], ["Si", 0.6667, 0.8333, 0.2303], ["Si", 0.5, 1.0, 0.2303], ["Si", 0.6667, 0.3333, 0.2303], ["Si", 0.8333, 0.6667, 0.2303], ["Si", 0.8333, 0.1667, 0.2303], ["C", 0.1667, 0.6667, 0.2447], ["C", 0.3333, 0.0, 0.2447], ["C", 0.1667, 0.1667, 0.2447], ["C", 0.3333, 0.5, 0.2447], ["C", 0.5, 0.8333, 0.2447], ["C", 0.5, 0.3333, 0.2447], ["C", 0.6667, 0.6667, 0.2447], ["C", 0.8333, 0.0, 0.2447], ["C", 0.6667, 0.1667, 0.2447], ["C", 0.8333, 0.5, 0.2447], ["C", 0.0, 0.8333, 0.2447], ["C", 0.0, 0.3333, 0.2447], ["H", 0.1667, 0.6667, 0.2691], ["H", 0.3333, 0.0, 0.2691], ["H", 0.1667, 0.1667, 0.2691], ["H", 0.3333, 0.5, 0.2691], ["H", 0.5, 0.8333, 0.2691], ["H", 0.5, 0.3333, 0.2691], ["H", 0.6667, 0.6667, 0.2691], ["H", 0.8333, 0.0, 0.2691], ["H", 0.6667, 0.1667, 0.2691], ["H", 0.8333, 0.5, 0.2691], ["H", 0.0, 0.8333, 0.2691], ["H", 0.0, 0.3333, 0.2691], ["O", 0.5963, 0.3398, 0.7576], ["O", 0.1596, 0.345, 0.9614], ["O", 0.2455, 0.8701, 0.7603], ["O", 0.3148, 0.0159, 0.9146], ["O", 0.952, 0.4518, 0.7159], ["O", 0.7282, 0.5399, 0.7171], ["O", 0.3647, 0.8601, 0.8708], ["Be", 0.4876, 0.2689, 0.7326], ["Be", 0.7153, 0.2229, 0.9468], ["O", 0.8185, 0.058, 0.7547], ["Be", 0.9093, 0.6522, 0.7907], ["O", 0.8114, 0.664, 0.9618], ["Be", 0.6544, 0.5045, 0.7523], ["O", 0.7921, 0.3467, 0.8668], ["O", 0.5428, 0.3157, 0.8148], ["O", 0.5382, 0.551, 0.7627], ["Be", 0.3072, 0.9698, 0.8793], ["Ti", 0.8594, 0.2494, 0.7332], ["Ti", 0.0493, 0.731, 0.896], ["Be", 0.5416, 0.6873, 0.9079], ["Be", 0.5831, 0.7243, 0.8234], ["Be", 0.4205, 0.9984, 0.7535], ["Be", 0.6587, 0.4837, 0.8176], ["Be", 0.1205, 0.889, 0.7389], ["O", 0.9721, 0.8369, 0.9122], ["Ti", 0.6885, 0.018, 0.7876], ["O", 0.6868, 0.6938, 0.9149], ["Be", 0.9242, 0.2489, 0.835], ["O", 0.2996, 0.2826, 0.9183], ["O", 0.8166, 0.5085, 0.8123], ["O", 0.7039, 0.3407, 0.6642], ["O", 0.0233, 0.5983, 0.7732], ["O", 0.3495, 0.67, 0.7618], ["O", 0.4767, 0.497, 0.6632], ["Be", 0.1601, 0.7481, 0.7882], ["Be", 0.9246, 0.4445, 0.7908], ["Be", 0.373, 0.5793, 0.8624], ["Be", 0.0077, 0.3538, 0.9472], ["Be", 0.3106, 0.3772, 0.9456], ["O", 0.3115, 0.3197, 0.8586], ["O", 0.1521, 0.8662, 0.6635], ["O", 0.327, 0.1263, 0.963], ["Ti", 0.9491, 0.0136, 0.7352], ["O", 0.1875, 0.826, 0.9637], ["O", 0.3296, 0.6437, 0.6639], ["Be", 0.0403, 0.6167, 0.7366], ["Be", 0.4087, 0.3909, 0.8933], ["O", 0.8273, 0.0205, 0.9082], ["Be", 0.3971, 0.349, 0.6814], ["O", 0.8722, 0.5424, 0.9101], ["O", 0.0043, 0.0207, 0.6634], ["O", 0.7942, 0.6614, 0.7682], ["O", 0.043, 0.7966, 0.8068], ["Be", 0.9335, 0.1858, 0.8944], ["Be", 0.1053, 0.7656, 0.8382], ["Be", 0.4763, 0.6454, 0.6758], ["O", 0.6482, 0.8273, 0.7942], ["O", 0.391, 0.3138, 0.7149], ["O", 0.3419, 0.6906, 0.9632], ["O", 0.478, 0.975, 0.9629], ["Ti", 0.8348, 0.5147, 0.6887], ["O", 0.6774, 0.339, 0.9599], ["O", 0.9831, 0.4119, 0.822], ["Ti", 0.8468, 0.8771, 0.9311], ["Be", 0.309, 0.1499, 0.9277], ["O", 0.1362, 0.3227, 0.6626], ["Be", 0.5767, 0.2444, 0.7854], ["O", 0.4245, 0.1212, 0.8618], ["O", 0.6499, 0.0439, 0.8673], ["Ti", 0.156, 0.5277, 0.6933], ["Be", 0.5022, 0.8353, 0.9512], ["O", 0.6426, 0.7993, 0.6644], ["Be", 0.1691, 0.3372, 0.8598], ["O", 0.5431, 0.0812, 0.7812], ["Be", 0.6626, 0.6761, 0.7845], ["Be", 0.9981, 0.1788, 0.6765], ["Be", 0.1016, 0.9568, 0.796], ["O", 0.5224, 0.6775, 0.7098], ["O", 0.4701, 0.9126, 0.7305], ["O", 0.0427, 0.5148, 0.9625], ["O", 0.6533, 0.8469, 0.963], ["O", 0.9731, 0.9883, 0.962], ["O", 0.1964, 0.6774, 0.7171], ["Be", 0.1236, 0.5518, 0.8376], ["Be", 0.843, 0.7057, 0.733], ["O", 0.3379, 0.1938, 0.6654], ["Be", 0.363, 0.7821, 0.8418], ["O", 0.9612, 0.3307, 0.9121], ["O", 0.4636, 0.7163, 0.8426], ["O", 0.1419, 0.013, 0.7123], ["O", 0.4255, 0.5508, 0.8928], ["Be", 0.516, 0.0386, 0.7081], ["O", 0.8416, 0.3113, 0.7688], ["O", 0.5145, 0.8251, 0.914], ["O", 0.8346, 0.6479, 0.6623], ["O", 0.1982, 0.7069, 0.9145], ["O", 0.2124, 0.4966, 0.8546], ["O", 0.9859, 0.18, 0.7125], ["O", 0.2315, 0.4504, 0.7173], ["O", 0.1412, 0.8727, 0.8661], ["O", 0.8415, 0.1719, 0.6621], ["Be", 0.6638, 0.9977, 0.9021], ["O", 0.8175, 0.8387, 0.7181], ["O", 0.0399, 0.9642, 0.7638], ["O", 0.9964, 0.7321, 0.7254], ["O", 0.5385, 0.0422, 0.6665], ["O", 0.4219, 0.1072, 0.7233], ["O", 0.0145, 0.6103, 0.8578], ["O", 0.5695, 0.404, 0.9009], ["Be", 0.3253, 0.7776, 0.7405], ["Ti", 0.7007, 0.5258, 0.927], ["Be", 0.8908, 0.4124, 0.8969], ["Be", 0.6768, 0.7886, 0.6994], ["Be", 0.8824, 0.4694, 0.8417], ["Be", 0.7012, 0.1789, 0.6755], ["O", 0.8463, 0.2156, 0.9632], ["O", 0.2216, 0.721, 0.8209], ["Be", 0.0904, 0.9496, 0.68], ["Be", 0.3054, 0.1384, 0.706], ["O", 0.6931, 0.1718, 0.7114], ["Ti", 0.3643, 0.2119, 0.835], ["Ti", 0.6166, 0.1794, 0.8777], ["O", 0.0058, 0.2224, 0.8617], ["O", 0.4661, 0.4747, 0.9609], ["O", 0.6329, 0.612, 0.819], ["O", 0.2265, 0.092, 0.8105], ["Be", 0.3584, 0.7902, 0.9007], ["Be", 0.1856, 0.6761, 0.9505], ["O", 0.6512, 0.1414, 0.917], ["Be", 0.3269, 0.9761, 0.9492], ["O", 0.0056, 0.5159, 0.6621], ["O", 0.8043, 0.1237, 0.8157], ["Ti", 0.4002, 0.5649, 0.7412]]}, "structure_after_r2scan": {"lattice_angstrom": [[9.228, 5.328, 0.0], [-9.228, 5.328, 0.0], [0.0, 0.0, 43.74]], "sites_fractional": [["Si", 0.0025, 0.5031, 0.625], ["Si", 0.1651, 0.8392, 0.6278], ["Si", 0.9999, 0.0015, 0.6258], ["Si", 0.1623, 0.332, 0.626], ["Si", 0.3314, 0.6642, 0.6266], ["Si", 0.334, 0.1688, 0.6281], ["Si", 0.4971, 0.4976, 0.6256], ["Si", 0.6653, 0.8292, 0.6276], ["Si", 0.5045, 0.0049, 0.6294], ["Si", 0.674, 0.3355, 0.6262], ["Si", 0.8345, 0.6647, 0.6255], ["Si", 0.8361, 0.1678, 0.6248], ["C", 0.1691, 0.6719, 0.6129], ["C", 0.3367, 0.003, 0.6141], ["C", 0.1681, 0.1675, 0.6121], ["C", 0.3312, 0.4984, 0.6116], ["C", 0.5, 0.8345, 0.6142], ["C", 0.5032, 0.3333, 0.6134], ["C", 0.666, 0.6646, 0.6124], ["C", 0.8314, 0.9976, 0.6125], ["C", 0.6681, 0.1671, 0.6122], ["C", 0.8353, 0.5004, 0.611], ["C", 0.998, 0.8341, 0.6119], ["C", 0.9999, 0.3352, 0.6108], ["Si", 0.1675, 0.6681, 0.5693], ["Si", 0.3342, 0.0006, 0.57], ["Si", 0.1672, 0.1667, 0.5691], ["Si", 0.3325, 0.4994, 0.5688], ["Si", 0.4998, 0.8339, 0.5699], ["Si", 0.5006, 0.333, 0.5693], ["Si", 0.6666, 0.6664, 0.569], ["Si", 0.8325, 0.9988, 0.569], ["Si", 0.6665, 0.1665, 0.569], ["Si", 0.8334, 0.4997, 0.5684], ["Si", 0.9996, 0.8335, 0.5689], ["Si", 1.0, 0.3337, 0.5684], ["C", 0.1667, 0.5, 0.5547], ["C", 0.3333, 0.8333, 0.5547], ["C", 0.1667, 1.0, 0.5547], ["C", 0.3333, 0.3333, 0.5547], ["C", 0.5, 0.6667, 0.5547], ["C", 0.5, 0.1667, 0.5547], ["C", 0.6667, 0.5, 0.5547], ["C", 0.8333, 0.8333, 0.5547], ["C", 0.6667, 1.0, 0.5547], ["C", 0.8333, 0.3333, 0.5547], ["C", 0.0, 0.6667, 0.5547], ["C", 0.0, 0.1667, 0.5547], ["Si", 0.1667, 0.5, 0.5114], ["Si", 0.3333, 0.8333, 0.5114], ["Si", 0.1667, 1.0, 0.5114], ["Si", 0.3333, 0.3333, 0.5114], ["Si", 0.5, 0.6667, 0.5114], ["Si", 0.5, 0.1667, 0.5114], ["Si", 0.6667, 0.5, 0.5114], ["Si", 0.8333, 0.8333, 0.5114], ["Si", 0.6667, 1.0, 0.5114], ["Si", 0.8333, 0.3333, 0.5114], ["Si", 0.0, 0.6667, 0.5114], ["Si", 0.0, 0.1667, 0.5114], ["C", 0.1667, 0.6667, 0.497], ["C", 0.3333, 0.0, 0.497], ["C", 0.1667, 0.1667, 0.497], ["C", 0.3333, 0.5, 0.497], ["C", 0.5, 0.8333, 0.497], ["C", 0.5, 0.3333, 0.497], ["C", 0.6667, 0.6667, 0.497], ["C", 0.8333, 0.0, 0.497], ["C", 0.6667, 0.1667, 0.497], ["C", 0.8333, 0.5, 0.497], ["C", 0.0, 0.8333, 0.497], ["C", 0.0, 0.3333, 0.497], ["Si", 0.1667, 0.6667, 0.4538], ["Si", 0.3333, 0.0, 0.4538], ["Si", 0.1667, 0.1667, 0.4538], ["Si", 0.3333, 0.5, 0.4538], ["Si", 0.5, 0.8333, 0.4538], ["Si", 0.5, 0.3333, 0.4538], ["Si", 0.6667, 0.6667, 0.4538], ["Si", 0.8333, 0.0, 0.4538], ["Si", 0.6667, 0.1667, 0.4538], ["Si", 0.8333, 0.5, 0.4538], ["Si", 0.0, 0.8333, 0.4538], ["Si", 0.0, 0.3333, 0.4538], ["C", 1.0, 0.5, 0.4396], ["C", 0.1667, 0.8333, 0.4396], ["C", 0.0, 0.0, 0.4396], ["C", 0.1667, 0.3333, 0.4396], ["C", 0.3333, 0.6667, 0.4396], ["C", 0.3333, 0.1667, 0.4396], ["C", 0.5, 0.5, 0.4396], ["C", 0.6667, 0.8333, 0.4396], ["C", 0.5, 1.0, 0.4396], ["C", 0.6667, 0.3333, 0.4396], ["C", 0.8333, 0.6667, 0.4396], ["C", 0.8333, 0.1667, 0.4396], ["Si", 1.0, 0.5, 0.3963], ["Si", 0.1667, 0.8333, 0.3963], ["Si", 0.0, 0.0, 0.3963], ["Si", 0.1667, 0.3333, 0.3963], ["Si", 0.3333, 0.6667, 0.3963], ["Si", 0.3333, 0.1667, 0.3963], ["Si", 0.5, 0.5, 0.3963], ["Si", 0.6667, 0.8333, 0.3963], ["Si", 0.5, 1.0, 0.3963], ["Si", 0.6667, 0.3333, 0.3963], ["Si", 0.8333, 0.6667, 0.3963], ["Si", 0.8333, 0.1667, 0.3963], ["C", 0.1667, 0.6667, 0.3819], ["C", 0.3333, 0.0, 0.3819], ["C", 0.1667, 0.1667, 0.3819], ["C", 0.3333, 0.5, 0.3819], ["C", 0.5, 0.8333, 0.3819], ["C", 0.5, 0.3333, 0.3819], ["C", 0.6667, 0.6667, 0.3819], ["C", 0.8333, 0.0, 0.3819], ["C", 0.6667, 0.1667, 0.3819], ["C", 0.8333, 0.5, 0.3819], ["C", 0.0, 0.8333, 0.3819], ["C", 0.0, 0.3333, 0.3819], ["H", 0.1667, 0.6667, 0.3574], ["H", 0.3333, 0.0, 0.3574], ["H", 0.1667, 0.1667, 0.3574], ["H", 0.3333, 0.5, 0.3574], ["H", 0.5, 0.8333, 0.3574], ["H", 0.5, 0.3333, 0.3574], ["H", 0.6667, 0.6667, 0.3574], ["H", 0.8333, 0.0, 0.3574], ["H", 0.6667, 0.1667, 0.3574], ["H", 0.8333, 0.5, 0.3574], ["H", 0.0, 0.8333, 0.3574], ["H", 0.0, 0.3333, 0.3574], ["Si", 0.0059, 0.5024, 0.0], ["Si", 0.1668, 0.8306, 0.0012], ["Si", 0.9956, 0.9974, 0.9993], ["Si", 0.1642, 0.334, 0.9999], ["Si", 0.3347, 0.668, 0.0012], ["Si", 0.332, 0.1595, 0.9998], ["Si", 0.4929, 0.4954, 0.9983], ["Si", 0.6654, 0.8346, 0.0004], ["Si", 0.4957, 0.995, 0.001], ["Si", 0.6674, 0.3351, 0.9983], ["Si", 0.8291, 0.6652, 0.9989], ["Si", 0.8344, 0.1723, 0.0004], ["C", 0.1674, 0.6663, 0.0156], ["C", 0.3319, 0.9973, 0.0157], ["C", 0.1659, 0.1658, 0.0127], ["C", 0.3311, 0.4991, 0.0142], ["C", 0.5002, 0.8328, 0.0157], ["C", 0.4992, 0.3315, 0.0129], ["C", 0.6623, 0.6643, 0.0134], ["C", 0.8327, 0.0027, 0.0141], ["C", 0.6636, 0.166, 0.0134], ["C", 0.8348, 0.5001, 0.0129], ["C", 0.9983, 0.8318, 0.0135], ["C", 0.0006, 0.3343, 0.0151], ["Si", 0.1666, 0.6663, 0.058], ["Si", 0.3332, 0.9994, 0.0581], ["Si", 0.1665, 0.1664, 0.0569], ["Si", 0.333, 0.4999, 0.0574], ["Si", 0.5, 0.8331, 0.0581], ["Si", 0.5001, 0.333, 0.0568], ["Si", 0.6653, 0.6658, 0.0569], ["Si", 0.8332, 0.0006, 0.0573], ["Si", 0.6658, 0.1665, 0.0571], ["Si", 0.8336, 0.5, 0.0568], ["Si", 0.9995, 0.8328, 0.0571], ["Si", 0.0004, 0.3336, 0.0578], ["C", 0.1667, 0.5, 0.0718], ["C", 0.3333, 0.8333, 0.0718], ["C", 0.1667, 1.0, 0.0718], ["C", 0.3333, 0.3333, 0.0718], ["C", 0.5, 0.6667, 0.0718], ["C", 0.5, 0.1667, 0.0718], ["C", 0.6667, 0.5, 0.0718], ["C", 0.8333, 0.8333, 0.0718], ["C", 0.6667, 1.0, 0.0718], ["C", 0.8333, 0.3333, 0.0718], ["C", 0.0, 0.6667, 0.0718], ["C", 0.0, 0.1667, 0.0718], ["Si", 0.1667, 0.5, 0.1151], ["Si", 0.3333, 0.8333, 0.1151], ["Si", 0.1667, 1.0, 0.1151], ["Si", 0.3333, 0.3333, 0.1151], ["Si", 0.5, 0.6667, 0.1151], ["Si", 0.5, 0.1667, 0.1151], ["Si", 0.6667, 0.5, 0.1151], ["Si", 0.8333, 0.8333, 0.1151], ["Si", 0.6667, 1.0, 0.1151], ["Si", 0.8333, 0.3333, 0.1151], ["Si", 0.0, 0.6667, 0.1151], ["Si", 0.0, 0.1667, 0.1151], ["C", 0.1667, 0.6667, 0.1295], ["C", 0.3333, 0.0, 0.1295], ["C", 0.1667, 0.1667, 0.1295], ["C", 0.3333, 0.5, 0.1295], ["C", 0.5, 0.8333, 0.1295], ["C", 0.5, 0.3333, 0.1295], ["C", 0.6667, 0.6667, 0.1295], ["C", 0.8333, 0.0, 0.1295], ["C", 0.6667, 0.1667, 0.1295], ["C", 0.8333, 0.5, 0.1295], ["C", 0.0, 0.8333, 0.1295], ["C", 0.0, 0.3333, 0.1295], ["Si", 0.1667, 0.6667, 0.1727], ["Si", 0.3333, 0.0, 0.1727], ["Si", 0.1667, 0.1667, 0.1727], ["Si", 0.3333, 0.5, 0.1727], ["Si", 0.5, 0.8333, 0.1727], ["Si", 0.5, 0.3333, 0.1727], ["Si", 0.6667, 0.6667, 0.1727], ["Si", 0.8333, 0.0, 0.1727], ["Si", 0.6667, 0.1667, 0.1727], ["Si", 0.8333, 0.5, 0.1727], ["Si", 0.0, 0.8333, 0.1727], ["Si", 0.0, 0.3333, 0.1727], ["C", 1.0, 0.5, 0.187], ["C", 0.1667, 0.8333, 0.187], ["C", 0.0, 0.0, 0.187], ["C", 0.1667, 0.3333, 0.187], ["C", 0.3333, 0.6667, 0.187], ["C", 0.3333, 0.1667, 0.187], ["C", 0.5, 0.5, 0.187], ["C", 0.6667, 0.8333, 0.187], ["C", 0.5, 1.0, 0.187], ["C", 0.6667, 0.3333, 0.187], ["C", 0.8333, 0.6667, 0.187], ["C", 0.8333, 0.1667, 0.187], ["Si", 1.0, 0.5, 0.2303], ["Si", 0.1667, 0.8333, 0.2303], ["Si", 0.0, 0.0, 0.2303], ["Si", 0.1667, 0.3333, 0.2303], ["Si", 0.3333, 0.6667, 0.2303], ["Si", 0.3333, 0.1667, 0.2303], ["Si", 0.5, 0.5, 0.2303], ["Si", 0.6667, 0.8333, 0.2303], ["Si", 0.5, 1.0, 0.2303], ["Si", 0.6667, 0.3333, 0.2303], ["Si", 0.8333, 0.6667, 0.2303], ["Si", 0.8333, 0.1667, 0.2303], ["C", 0.1667, 0.6667, 0.2447], ["C", 0.3333, 0.0, 0.2447], ["C", 0.1667, 0.1667, 0.2447], ["C", 0.3333, 0.5, 0.2447], ["C", 0.5, 0.8333, 0.2447], ["C", 0.5, 0.3333, 0.2447], ["C", 0.6667, 0.6667, 0.2447], ["C", 0.8333, 0.0, 0.2447], ["C", 0.6667, 0.1667, 0.2447], ["C", 0.8333, 0.5, 0.2447], ["C", 0.0, 0.8333, 0.2447], ["C", 0.0, 0.3333, 0.2447], ["H", 0.1667, 0.6667, 0.2691], ["H", 0.3333, 0.0, 0.2691], ["H", 0.1667, 0.1667, 0.2691], ["H", 0.3333, 0.5, 0.2691], ["H", 0.5, 0.8333, 0.2691], ["H", 0.5, 0.3333, 0.2691], ["H", 0.6667, 0.6667, 0.2691], ["H", 0.8333, 0.0, 0.2691], ["H", 0.6667, 0.1667, 0.2691], ["H", 0.8333, 0.5, 0.2691], ["H", 0.0, 0.8333, 0.2691], ["H", 0.0, 0.3333, 0.2691], ["O", 0.6002, 0.3309, 0.7581], ["O", 0.159, 0.3417, 0.9616], ["O", 0.2493, 0.8614, 0.7605], ["O", 0.3143, 0.0108, 0.9148], ["O", 0.9542, 0.4443, 0.716], ["O", 0.7329, 0.5321, 0.7175], ["O", 0.3665, 0.853, 0.8708], ["Be", 0.4921, 0.262, 0.7328], ["Be", 0.7143, 0.2193, 0.947], ["O", 0.8224, 0.0499, 0.7548], ["Be", 0.9128, 0.643, 0.7907], ["O", 0.8117, 0.6616, 0.962], ["Be", 0.658, 0.4958, 0.7523], ["O", 0.7929, 0.3395, 0.8669], ["O", 0.5471, 0.3049, 0.8153], ["O", 0.5412, 0.5404, 0.7631], ["Be", 0.3068, 0.9616, 0.8794], ["Ti", 0.8614, 0.2414, 0.7327], ["Ti", 0.0479, 0.7241, 0.8963], ["Be", 0.5409, 0.6815, 0.9088], ["Be", 0.5851, 0.7135, 0.8234], ["Be", 0.4232, 0.9894, 0.7532], ["Be", 0.6623, 0.4736, 0.8178], ["Be", 0.1252, 0.8822, 0.7388], ["O", 0.9703, 0.8282, 0.9126], ["Ti", 0.6905, 0.0068, 0.7875], ["O", 0.6853, 0.6877, 0.916], ["Be", 0.9278, 0.2389, 0.8347], ["O", 0.2983, 0.2773, 0.9185], ["O", 0.8202, 0.4994, 0.8123], ["O", 0.7046, 0.3363, 0.6645], ["O", 0.0277, 0.5894, 0.7733], ["O", 0.3558, 0.6611, 0.7612], ["O", 0.4781, 0.4936, 0.6635], ["Be", 0.1634, 0.7396, 0.7883], ["Be", 0.93, 0.4354, 0.7906], ["Be", 0.3756, 0.571, 0.8626], ["Be", 0.0076, 0.3503, 0.9474], ["Be", 0.3092, 0.3731, 0.9458], ["O", 0.3152, 0.3144, 0.8589], ["O", 0.1524, 0.8615, 0.6638], ["O", 0.3269, 0.1229, 0.9631], ["Ti", 0.9526, 0.0061, 0.7353], ["O", 0.188, 0.823, 0.964], ["O", 0.3319, 0.6409, 0.6645], ["Be", 0.0435, 0.6087, 0.7365], ["Be", 0.4112, 0.3861, 0.894], ["O", 0.8273, 0.0144, 0.9088], ["Be", 0.4018, 0.3459, 0.6816], ["O", 0.8729, 0.535, 0.9105], ["O", 0.0051, 0.0171, 0.6637], ["O", 0.798, 0.6533, 0.7684], ["O", 0.0458, 0.7872, 0.807], ["Be", 0.9344, 0.1786, 0.8949], ["Be", 0.1066, 0.7551, 0.8386], ["Be", 0.4797, 0.6434, 0.6759], ["O", 0.6512, 0.8163, 0.7942], ["O", 0.3985, 0.3115, 0.7153], ["O", 0.3426, 0.6884, 0.9635], ["O", 0.4783, 0.9727, 0.9631], ["Ti", 0.838, 0.5094, 0.6882], ["O", 0.6767, 0.3364, 0.96], ["O", 0.9866, 0.4024, 0.822], ["Ti", 0.8456, 0.8702, 0.9319], ["Be", 0.3084, 0.1449, 0.9279], ["O", 0.1357, 0.3205, 0.6631], ["Be", 0.5794, 0.2336, 0.7857], ["O", 0.4241, 0.1136, 0.8624], ["O", 0.6514, 0.0346, 0.8676], ["Ti", 0.1579, 0.5194, 0.693], ["Be", 0.5023, 0.8322, 0.9516], ["O", 0.6439, 0.7969, 0.6648], ["Be", 0.1713, 0.3294, 0.8604], ["O", 0.5454, 0.0706, 0.7811], ["Be", 0.6656, 0.6663, 0.7846], ["Be", 0.9989, 0.1736, 0.6765], ["Be", 0.1034, 0.9475, 0.7963], ["O", 0.5266, 0.6705, 0.71], ["O", 0.4722, 0.9047, 0.7299], ["O", 0.0436, 0.512, 0.9627], ["O", 0.6537, 0.8438, 0.9632], ["O", 0.9719, 0.9834, 0.9623], ["O", 0.1988, 0.6684, 0.7172], ["Be", 0.1261, 0.5429, 0.8379], ["Be", 0.8469, 0.6979, 0.7331], ["O", 0.3388, 0.1905, 0.6659], ["Be", 0.3664, 0.7746, 0.8419], ["O", 0.9624, 0.3249, 0.9121], ["O", 0.4664, 0.7074, 0.8428], ["O", 0.1454, 0.0083, 0.7124], ["O", 0.4257, 0.5451, 0.8935], ["Be", 0.5169, 0.031, 0.7075], ["O", 0.8486, 0.303, 0.7688], ["O", 0.5142, 0.8197, 0.9145], ["O", 0.8352, 0.6445, 0.6628], ["O", 0.1984, 0.7019, 0.9148], ["O", 0.2144, 0.4887, 0.8553], ["O", 0.9866, 0.172, 0.7125], ["O", 0.2324, 0.4419, 0.7177], ["O", 0.141, 0.863, 0.8663], ["O", 0.8417, 0.1678, 0.6625], ["Be", 0.6644, 0.9912, 0.9027], ["O", 0.8205, 0.8301, 0.7183], ["O", 0.0436, 0.9572, 0.7642], ["O", 0.001, 0.7258, 0.726], ["O", 0.5387, 0.038, 0.6667], ["O", 0.4231, 0.1001, 0.7235], ["O", 0.0157, 0.5998, 0.8579], ["O", 0.5703, 0.3994, 0.9015], ["Be", 0.3296, 0.7681, 0.7399], ["Ti", 0.7022, 0.5195, 0.9277], ["Be", 0.8925, 0.4068, 0.8967], ["Be", 0.6806, 0.7821, 0.6992], ["Be", 0.8852, 0.4595, 0.8415], ["Be", 0.7013, 0.1738, 0.6755], ["O", 0.8457, 0.2142, 0.9635], ["O", 0.2238, 0.7115, 0.8211], ["Be", 0.0918, 0.9461, 0.6799], ["Be", 0.3088, 0.1334, 0.7057], ["O", 0.6935, 0.1647, 0.7115], ["Ti", 0.3666, 0.2052, 0.8352], ["Ti", 0.6182, 0.1708, 0.8773], ["O", 0.0077, 0.2145, 0.8621], ["O", 0.4638, 0.4707, 0.9613], ["O", 0.6361, 0.6018, 0.8193], ["O", 0.227, 0.0826, 0.8114], ["Be", 0.3586, 0.7839, 0.9009], ["Be", 0.1864, 0.6727, 0.9509], ["O", 0.6515, 0.1362, 0.9169], ["Be", 0.3268, 0.9725, 0.9495], ["O", 0.0066, 0.5121, 0.6625], ["O", 0.8056, 0.1134, 0.8158], ["Ti", 0.4044, 0.5536, 0.7408]]}, "definitions": "The barrier for holes is the channel's valence edge less the insulator's, and that for electrons is the insulator's conduction edge less the channel's. By our own rule, the glass's valence edge passes over one filled level for every 20 anions, which in oxides usually puts it 0.2 to 0.7 eV under the highest, and with nitrogen can put it further. Its conduction edge passes over up to as many empty levels that are spread over fewer than ten atoms.", "run_times": ["r²SCAN and HSE06 on the channel's crystal (8 atoms): 8 s on 16 vCPUs (Intel Xeon).", "melt, quench and vibrations of the glass with PET-MAD, 6 runs (132 atoms): 2,782 to 10,249 s each on 4 vCPUs (AMD EPYC).", "r²SCAN relaxation of the glass in the DFT code, 6 runs (132 atoms): 163 to 365 s each on 16 vCPUs (AMD EPYC, Intel Xeon).", "levels of the glass in the DFT code, once with HSE06 and twice with dielectric-dependent PBE0, 6 runs (132 atoms): 193 to 381 s each on 16 vCPUs (AMD EPYC).", "melt and quench of the insulator on the channel with PET-MAD, 10 runs (301 atoms): 972 to 2,276 s each on 16 vCPUs (AMD EPYC).", "r²SCAN relaxation of the stack in the DFT code, 10 runs (397 atoms): 148 to 316 s each on 16 vCPUs (AMD EPYC, Intel Xeon)."]}